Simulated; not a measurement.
{"formula": "Ge4Se3S", "space_group": "P-1", "property": "a dopant's or impurity's charge states, levels and formation energy", "of": {"defect": "Gd on Ge's site", "site": ["Ge", "2i", 0.2418, 0.616, 0.6208]}, "series": ["Guests on Ge's site in Ge4Se3S (P-1)", "Gd on Ge's site in different crystals"], "results": {"r²SCAN+rVV10": {"method": {"name": "r²SCAN+rVV10 supercell at one k-point, searched from several starting structures in PBEsol, corrected for its size, and set against HSE06's band edges, with the energies of the states that are stable or nearly so from a larger supercell of 144 atoms at four k-points, with the 4f electrons of Gd held in the core, as many as Gd³⁺ has", "program": "VASP 6.6.1 for the supercells and the alignment of the band edges, and our DFT code for the host's permittivities, gap in HSE06 and competing phases, with our own scripts for the search, the relaxations and the size correction", "known_error": "As it's run here, 16 levels of single donors were 0.12 eV from measured ones on average, or 39% of their mean depth. It gave no value for 4 more, which may be the harder ones. The tests of the method as it's run here weren't blind: the calculation, and our rules for which values count, were refined after results on those cases had been seen, though nothing was fitted to them. With earlier builds and no larger supercell, a blind test missed our pass mark on 20 donors, whose depths were 0.15 eV from measured ones on average (75% of the mean depth). Any level at which the 4f shell of Gd gains or loses an electron is missing, and so is any charge that needs one. Formation energies were checked only for 8 interstitial 3d metals in Si, and were 0.43 eV (16%) from measured ones on average, and mostly too low.", "formation_energies": "They are VASP's, all raised by 0.03 eV, which is our DFT code's difference from it on single points at a charge of +1, each with its own elements. That is because VASP's PAW files here are lighter."}, "values": {"host_band_gap_in_HSE06_eV": 1.46, "stable_charges": [1, 0], "further_charges_may_be_stable": true, "transition_levels": [{"charges": "+1/0", "rests_on": "a hydrogen-like model with r²SCAN's band mass", "above_valence_band_eV": 1.44, "below_conduction_band_eV": 0.01, "kind": "shallow donor"}], "formation_energy_with_fermi_level_at_valence_band_top_eV": {"+1": -4.62, "0": -3.18}, "formation_energy_with_fermi_level_in_mid_gap_eV": -3.89, "growth_for_these_energies": {"chemical_potentials_from_elements_at_0_K_eV": {"Gd": 0.0, "Ge": 0.0}}}, "bader_charges": {"method": "Bader's partition of r²SCAN+rVV10's density in our DFT code, on VASP's structures and spins, in units of e. They are usually much smaller than formal charges.", "by_the_cell's_charge": {"+1": {"guest": 1.86, "atom_that_it_replaces": 0.74, "nearest_neighbours": [{"element": "Ge", "count": 2, "mean_charge": 0.62, "in_the_perfect_crystal": 0.74}, {"element": "Se", "count": 4, "mean_charge": -0.78, "in_the_perfect_crystal": -0.68}, {"element": "S", "count": 2, "mean_charge": -0.95, "in_the_perfect_crystal": -0.86}]}}}, "second_code": {"method": "Our DFT code repeated the stable states in r²SCAN+rVV10 as single points on VASP's structures and spins, with its own PAW files and its own energies of the elements. It then searched each for a lower electronic state, with the spin free and the atoms held. The structures, the band edges, any change in a larger supercell and any hydrogen-like estimate are taken from the first calculation, so those aren't checked.", "formation_energy_from_the_elements_in_mid_gap": {"VASP_eV": -3.92, "dft_eV": -3.89, "difference_as_percent": 0.7}, "search_by_charge": {"+1": "It found no state more than 0.05 eV lower."}}}, "HSE06": {"method": {"name": "HSE06 supercell at one k-point, with the atoms relaxed from where r²SCAN+rVV10 left them after a search in PBEsol, and corrected for its size, with r²SCAN+rVV10's changes of energy in a larger supercell of 144 atoms at four k-points, with the 4f electrons of Gd held in the core, as many as Gd³⁺ has", "program": "Our DFT code, after the semilocal runs in VASP 6.6.1, with our own scripts for the search, the relaxations and the size correction", "known_error": "As it's run here, 19 levels of single donors were 0.10 eV from measured ones on average, or 32% of their mean depth. It gave no value for 1 more, which may be the harder ones. The tests of the method as it's run here weren't blind: the calculation, and our rules for which values count, were refined after results on those cases had been seen, though nothing was fitted to them. With an earlier build of VASP, no larger supercell and the atoms held, a blind test missed our pass mark on 20 donors, whose depths were 0.13 eV from measured ones on average (59% of the mean depth). Any level at which the 4f shell of Gd gains or loses an electron is missing, and so is any charge that needs one."}, "values": {"host_band_gap_eV": 1.46, "stable_charges": [1, 0], "further_charges_may_be_stable": true, "transition_levels": [{"charges": "+1/0", "rests_on": "a hydrogen-like model with r²SCAN's band mass", "above_valence_band_eV": 1.45, "below_conduction_band_eV": 0.01, "kind": "shallow donor"}]}}, "DD-RSH-CAM": {"method": {"name": "DD-RSH-CAM supercell at one k-point, with the atoms relaxed from where r²SCAN+rVV10 left them after a search in PBEsol, and corrected for its size, with r²SCAN+rVV10's changes of energy in a larger supercell of 144 atoms at four k-points, with the 4f electrons of Gd held in the core, as many as Gd³⁺ has", "program": "Our DFT code, after the semilocal runs in VASP 6.6.1, with our own scripts for the search, the relaxations and the size correction", "known_error": "As it's run here, 20 levels of single donors were 0.15 eV from measured ones on average, or 50% of their mean depth, and mostly too deep. The tests of the method as it's run here weren't blind: the calculation, and our rules for which values count, were refined after results on those cases had been seen, though nothing was fitted to them. With an earlier build of VASP, no larger supercell and the atoms held, a blind test missed our pass mark on 17 donors, whose depths were 0.19 eV from measured ones on average (79% of the mean depth). Any level at which the 4f shell of Gd gains or loses an electron is missing, and so is any charge that needs one."}, "values": {"host_band_gap_eV": 1.41, "stable_charges": [1, 0], "further_charges_may_be_stable": true, "transition_levels": [{"charges": "+1/0", "rests_on": "a hydrogen-like model with r²SCAN's band mass", "above_valence_band_eV": 1.4, "below_conduction_band_eV": 0.01, "kind": "shallow donor"}]}}}, "agreement": "The functionals r²SCAN+rVV10, HSE06 and DD-RSH-CAM agree that this defect can turn positive (a donor level), and that it is stable at a charge of +1 and 0. A level counts here however deep it is, and needn't dope the crystal. Further charges may be stable in each. The one level that can be compared is (+1/0): r²SCAN+rVV10, HSE06 and DD-RSH-CAM make it shallow by the same hydrogen-like model, and differ by under 1% of the gap. These results aren't independent: the hybrids start from r²SCAN+rVV10's structures and spins, or from each other's, and try no other charge, and r²SCAN+rVV10 takes HSE06's band edges.", "formation_energy_from_the_elements_in_mid_gap": {"about": "The guest comes from its element at 0 K, and any atom that it replaces returns to its own, so no compound limits their chemical potentials. The Fermi level is in the middle of HSE06's gap, and each method has its own lowest charge there. The elements have r²SCAN's structures and magnetic orders in each method, but for weak moments and moves worth under 0.05 eV, and any change that r²SCAN found in a larger supercell is added in each. Unless it's noted otherwise, the r²SCAN and rev-vdW-DF2 values are VASP's, shifted by our DFT code's difference from it on single points in r²SCAN. The HSE06 value comes from the same code and supercells as its levels, with no dispersion forces. The rev-vdW-DF2 value comes from single points in VASP on r²SCAN's structures and spins, at each charge within 0.5 eV of the lowest in r²SCAN. HSE06's and rev-vdW-DF2's formation energies haven't been checked against measurements. The 4f electrons of Gd are held in the core, in the metal too, which may move all these values alike by some tenths of an eV.", "r²SCAN+rVV10": {"program": "VASP, shifted towards our DFT code", "charge": 1, "energy_eV": -3.89}, "HSE06": {"program": "our DFT code", "charge": 1, "energy_eV": -3.83, "by_charge_with_fermi_level_at_valence_band_top_eV": {"+1": -4.57}}, "rev-vdW-DF2": {"program": "VASP, shifted towards our DFT code", "charge": 1, "energy_eV": -3.22}, "agreement": {"on_the_sign": "they agree", "spread_eV": 0.67, "spread_as_percent_of_the_mean_size": 18}}, "explaining_quantities": {"about": "These are for the first supercell, and the charges that came out stable, except those whose energy is only an estimate. Each functional relaxes from the last one's structure, and stops once it's predicted to gain under 8 meV more (16 in r²SCAN, after its first step), so distances may be a few hundredths of an Å off its own minimum, or still the last one's. One k-point can split bonds that should be equal, by as much as 6% for a soft centre in a narrow gap, and so a splitting of that size doesn't show a real distortion. A guest's move off its site may be false too. Orbitals are Kohn–Sham ones at the supercell's one k-point, which misses the band edges, and count from that functional's own valence-band top with no correction for the cell's charge, so they aren't transition levels. The nearest atoms needn't all be bonded.", "host_band_edges_on_r²SCAN+rVV10's_structure_with_the_mean_potentials_aligned": {"r²SCAN+rVV10": {"valence_band_top_eV": 0.0, "conduction_band_bottom_eV": 1.1}, "HSE06": {"valence_band_top_eV": -0.16, "conduction_band_bottom_eV": 1.3}}, "host_static_permittivity_in_r²SCAN_principal_values": [17.0, 17.6, 21.9], "r²SCAN+rVV10": {"moments_and_shares": "within VASP's atomic spheres", "nearest_atoms_of_the_replaced_atom_Å": {"S": [2.44], "Se": [2.57, 2.59]}, "by_charge": {"+1": {"nearest_atoms_Å": {"S": [2.8, 3.04, 3.46], "Se": [2.91, 2.91, 3.07, 3.17], "Ge": [3.09, 3.11]}, "guest_off_its_site_Å": 0.55, "largest_move_of_a_host_atom_Å": 0.21, "the_cell's_moment_μB": 0, "highest_filled_orbital": {"eV": -0.19, "percent_on_the_guest": 1}, "lowest_empty_orbital": {"eV": 1.21, "percent_on_the_guest": 4}}}}, "HSE06": {"moments_and_shares": "Hirshfeld's and Voronoi's, in our DFT code", "nearest_atoms_of_the_replaced_atom_Å": {"S": [2.43], "Se": [2.57, 2.57]}, "by_charge": {"+1": {"nearest_atoms_Å": {"S": [2.79, 3.06], "Se": [2.88, 2.9, 3.08, 3.17], "Ge": [3.14, 3.15]}, "guest_off_its_site_Å": 0.51, "largest_move_of_a_host_atom_Å": 0.2, "the_cell's_moment_μB": 0, "highest_filled_orbital": {"eV": -0.2, "percent_on_the_guest": 1}, "lowest_empty_orbital": {"eV": 1.58, "percent_on_the_guest": 2}}}}, "DD-RSH-CAM": {"moments_and_shares": "Hirshfeld's and Voronoi's, in our DFT code", "nearest_atoms_of_the_replaced_atom_Å": {"S": [2.43], "Se": [2.58, 2.58]}, "by_charge": {"+1": {"nearest_atoms_Å": {"S": [2.79, 3.06], "Se": [2.89, 2.91, 3.08, 3.17], "Ge": [3.14, 3.15]}, "guest_off_its_site_Å": 0.51, "largest_move_of_a_host_atom_Å": 0.2, "the_cell's_moment_μB": 0, "highest_filled_orbital": {"eV": -0.18, "percent_on_the_guest": 1}, "lowest_empty_orbital": {"eV": 1.53, "percent_on_the_guest": 2}}}}}, "structure": {"host": {"relaxed_in": "r²SCAN+rVV10", "relaxed_by": "our DFT code", "cell": {"a": 5.879, "b": 5.879, "c": 11.485, "alpha": 101.76, "beta": 102.22, "gamma": 100.71}, "sites": [["Ge", "2i", 0.1277, 0.246, 0.1248], ["Ge", "2i", 0.2418, 0.616, 0.6208], ["Ge", "2i", 0.2437, 0.8702, 0.3798], ["Ge", "2i", 0.3627, 0.2547, 0.8678], ["Se", "2i", 0.2075, 0.697, 0.1512], ["Se", "2i", 0.2975, 0.8064, 0.8498], ["Se", "2i", 0.3033, 0.2989, 0.3545], ["S", "2i", 0.1889, 0.2112, 0.6502]], "starting_structure": "an ordered model of a disordered alloy, made by putting other elements into a structure from the Materials Project or the Crystallography Open Database and relaxing it with the learned potential PET-OMat"}, "defect_in_r²SCAN+rVV10": {"supercell_vectors_Å": [[-11.759, 0.017, -0.021], [3.539, -2.952, -10.849], [-3.71, -11.548, 0.007]], "the_16_nearest_atoms_from_the_guest_by_charge_Å": {"+1": [["S", 0.24, -2.72, 0.61], ["Se", -0.1, 0.11, 2.91], ["Se", 2.85, 0.2, 0.59], ["S", -0.66, 2.88, 0.73], ["Se", -2.99, 0.08, 0.7], ["Ge", -1.75, -0.98, -2.36], ["Ge", 0.64, 1.9, -2.37], ["Se", 1.6, -1.31, -2.41], ["S", -1.76, 1.45, -2.61], ["Ge", -2.11, -3.17, 0.36], ["Ge", 2.83, 2.71, 0.37], ["Ge", -3.08, 2.62, 0.39], ["Ge", -0.21, 2.62, 3.17], ["Ge", -2.58, -0.27, 3.26], ["Ge", 0.72, -3.01, 2.97], ["Ge", 3.23, -0.18, 3.09]]}}}, "notes": {"on all the methods": ["Charges from +1 to −1 were calculated, in a supercell of 64 atoms whose images lie 11.8 Å apart. There, at one mean-value k-point, away from Γ, VASP relaxed 37 defect structures with PBEsol, and then, with r²SCAN+rVV10, the best at each charge that the defect held. A relaxation stops, often at its first step in the second functional, once it is predicted to gain under 4 meV more in the first or 8 meV in the second (16 after its first step), and that gain is counted. One that runs out of steps may have up to 50 meV left. The size correction (after Kumagai and Oba) uses a static permittivity of 17 to 22 by axis. Of the structures in PBEsol, 4 began from random distortions on the reported site, at a charge of +1. Where PBEsol left other forms near the best there, the lowest few were relaxed in r²SCAN+rVV10 too. That stage found no clearly lower state that is counted. Each of three sites of Ge had its own search through the charges. The numbers here are for the site Ge2, on which the defect costs least in r²SCAN+rVV10, to within 0.05 eV, at a charge of +1. Of the four sites that Ge has, only three were calculated.", "The 4f electrons of Gd are held in the core, so any band edge, level or trapping that they would bring is left out. At a charge of −1 the extra electrons spread widely from each of the search's usual starting structures that settled in PBEsol, whose conduction band lies too low. So four distorted starting structures were relaxed again at a k-point where that band lies 0.48 eV higher. The lowest structure that kept those electrons localised wasn't the best at that charge back at the usual k-point. A DX centre isn't ruled out.", "The levels on the other sites are only for information, and are from r²SCAN+rVV10's energies in the first supercell, counted from HSE06's valence-band top. On Ge3 it costs 0.05 eV more in mid-gap, and has (+1/0) shallow, about 0.011 eV from the conduction-band bottom by a hydrogen-like model. On Ge1 it costs 0.05 eV more in mid-gap, and has (+1/0) shallow, about 0.011 eV from the conduction-band bottom by a hydrogen-like model.", "Only the nearest neighbours are listed, so longer bonds may be left out.", "An element's sites are numbered in the order in which the structure lists them.", "Every value leaves out spin–orbit coupling, which in r²SCAN+rVV10 hardly changes the host's gap.", "The host was relaxed with its symmetry kept. On a coarser k-mesh that both codes took, VASP's gap with the supercell's PAW files differs from our DFT code's in HSE06 by −0.006 eV (−0.4%), and in DD-RSH-CAM by +0.026 eV (+1.8%).", "DD-RSH-CAM's share of exact exchange comes from the electronic permittivity in r²SCAN, and wasn't made self-consistent. Fitted to the screening in the random-phase approximation on r²SCAN's bands, its inverse range is 1.24 Å⁻¹.", "The search can still miss a lower structure. In 91 settled defects of a random sample, twelve further random starting structures at each charge that they held lowered the least energy at some Fermi level by over 0.1 eV in 11, in r²SCAN's first supercell. The median of those falls was 0.4 eV (17% of the gap), and the largest 1.9 eV. Counting unstable charges too, 27 of 424 states fell by over 0.1 eV. This record's values include no such further random structures.", "To scale any error here, 0.1 eV is 6.9% of this crystal's gap in HSE06. The tests and other runs of ours that the methods' notes cite mostly used earlier builds of the programs."], "on r²SCAN+rVV10": ["Aligned by the mean electrostatic potential, HSE06's valence-band top lies 0.16 eV below r²SCAN+rVV10's, and its conduction-band bottom 0.19 eV above r²SCAN+rVV10's, whose gap is 1.10 eV with the supercell's settings. Unless it is said below, a deep level stays put while those edges move, so its depth changes by that edge's shift.", "With r²SCAN+rVV10, VASP also relaxed the states that are stable or nearly so in a larger supercell, of 144 atoms whose images lie 15.6 Å apart, and corrected them likewise. That changed their energies by −0.05 eV at +1. In that cell they and the perfect crystal were last relaxed with four k-points in place of one, which by itself changed their energies by up to 0.03 eV. The results include those changes, while the structures are the first cell's. Any other charge takes the change of the nearest one that was repeated. Counting from the valence-band top, the first cell alone gave (+1/0) shallow, about 0.011 eV from the conduction-band bottom by a hydrogen-like model.", "The level (+1/0) is shallow: no deeper state of its electron was found by a search that began in PBEsol, and a hydrogen-like model with a calculated band mass of 0.28 free-electron masses binds it by roughly 0.011 eV.", "At a charge of +1, it has 2 S at 2.80 to 3.04 Å, 4 Se at 2.91 to 3.17 Å and 2 Ge at 3.10 Å, where Ge had 1 S at 2.44 Å and 3 Se at 2.56 to 3.37 Å, and lies 0.5 Å off the site.", "The supercell's shape and volume were held, and the strain around this Gd reaches its images, so the formation energies may be too high or too low.", "The formation energies count from the elements at 0 K, and not from a real growth, since a compound that limits that is held out so that predictions can be checked on it. So they don't tell how readily the defect forms, and may be below zero."], "on HSE06": ["Our DFT code then relaxed the perfect cell and two of the defect's structures in HSE06, on the same lattice but without dispersion forces. The perfect cell's atoms moved by up to 0.02 Å, which gained 0.02 eV, and the defect's structures were given the same moves beforehand. The valence-band top and the gap of 1.47 eV are HSE06's by our DFT code for the crystal's own cell, whose atoms were relaxed likewise, but on a k-mesh and with its symmetry kept. That widened the gap by 0.01 eV.", "At each structure's end our DFT code searched for a lower electronic state, with the net spin free. The atoms were held in that search, so it can miss a state that is lower only once they have moved. For the states that count it found none more than 0.03 eV lower.", "With r²SCAN+rVV10, VASP also relaxed the states that are stable or nearly so in a larger supercell, of 144 atoms whose images lie 15.6 Å apart, and corrected them likewise. That changed their energies by −0.05 eV at +1. In that cell they and the perfect crystal were last relaxed with four k-points in place of one, which by itself changed their energies by up to 0.03 eV. HSE06 wasn't run in that cell, and its energies at those charges are given the same changes. Any other charge takes the change of the nearest one that was repeated.", "As the Fermi level rises through the gap, the defect's charge goes from +1 to 0. (+1/0) is shallow: no deeper state of its electron was found, and a hydrogen-like model with a calculated band mass of 0.28 free-electron masses binds it by roughly 0.011 eV. No negative state was found to be stable in the gap.", "Counting from the valence-band top, the study from r²SCAN+rVV10's energies, in HSE06's gap of 1.46 eV on r²SCAN's structure, has (+1/0) shallow, about 0.011 eV from the conduction-band bottom by a hydrogen-like model.", "At a charge of +1, it has 2 S at 2.79 to 3.06 Å, 4 Se at 2.88 to 3.17 Å and 2 Ge at 3.14 Å, where Ge had 1 S at 2.44 Å and 3 Se at 2.55 to 3.37 Å, and lies 0.5 Å off the site.", "In HSE06 some of the charge is in a band at a charge of 0, so that state is left out.", "The defect's own relaxation in HSE06 gained 0.03 eV at +1.", "These further numbers aren't settled. A state at a charge of 0 isn't counted, since some of the charge is in a band. If it is counted, then by HSE06's own states, at +1 and 0, (+1/0) lies 0.07 eV below the conduction-band bottom. The energy of so spread an electron depends on the cell. At its one k-point, the perfect crystal's lowest empty level lies 0.14 eV above the conduction-band bottom, and the electron gains up to 0.09 eV by exchange with itself.", "A shallow level's depth isn't the hybrid's own, since the model takes the mass and permittivity that the study in r²SCAN used."], "on DD-RSH-CAM": ["Our DFT code then relaxed the perfect cell and two of the defect's structures in DD-RSH-CAM, on the same lattice but without dispersion forces. The perfect cell's atoms moved by up to 0.02 Å, which gained 0.01 eV, and the defect's structures were given the same moves beforehand. The valence-band top and the gap of 1.41 eV are DD-RSH-CAM's by our DFT code for the crystal's own cell, whose atoms were relaxed likewise, but on a k-mesh and with its symmetry kept. That hardly changed the gap. DD-RSH-CAM's share of exact exchange falls from 100% at short range to 8% at long range, which is the inverse of the crystal's electronic permittivity, and is half way between at 0.4 Å.", "At each structure's end our DFT code searched for a lower electronic state, with the net spin free. The atoms were held in that search, so it can miss a state that is lower only once they have moved. For the states that count it found none more than 0.03 eV lower.", "With r²SCAN+rVV10, VASP also relaxed the states that are stable or nearly so in a larger supercell, of 144 atoms whose images lie 15.6 Å apart, and corrected them likewise. That changed their energies by −0.05 eV at +1. In that cell they and the perfect crystal were last relaxed with four k-points in place of one, which by itself changed their energies by up to 0.03 eV. DD-RSH-CAM wasn't run in that cell, and its energies at those charges are given the same changes. Any other charge takes the change of the nearest one that was repeated.", "As the Fermi level rises through the gap, the defect's charge goes from +1 to 0. (+1/0) is shallow: no deeper state of its electron was found, and a hydrogen-like model with a calculated band mass of 0.28 free-electron masses binds it by roughly 0.011 eV. No negative state was found to be stable in the gap.", "Counting from the valence-band top, the study from r²SCAN+rVV10's energies, in HSE06's gap of 1.5 eV, has (+1/0) shallow, about 0.011 eV from the conduction-band bottom by a hydrogen-like model.", "At a charge of +1, it has 2 S at 2.79 to 3.06 Å, 4 Se at 2.89 to 3.17 Å and 2 Ge at 3.15 Å, where Ge had 1 S at 2.44 Å, 3 Se at 2.56 to 3.36 Å and 1 Ge at 3.35 Å, and lies 0.5 Å off the site.", "In DD-RSH-CAM some of the charge is in a band at a charge of 0, so that state is left out.", "The defect's own relaxation in DD-RSH-CAM gained 0.03 eV at +1.", "These further numbers aren't settled. A state at a charge of 0 isn't counted, since some of the charge is in a band. If it is counted, then by DD-RSH-CAM's own states, at +1 and 0, (+1/0) lies 0.11 eV below the conduction-band bottom. The energy of so spread an electron depends on the cell. At its one k-point, the perfect crystal's lowest empty level lies 0.14 eV above the conduction-band bottom, and the electron gains up to 0.13 eV by exchange with itself.", "A shallow level's depth isn't the hybrid's own, since the model takes the mass and permittivity that the study in r²SCAN used."]}, "run_times": ["HSE06 single point, with a search for lower states, in our DFT code (64 atoms): 905 s on 8 vCPUs (Intel Xeon).", "HSE06 relaxation, with a search for lower states, in our DFT code, 3 runs (64 atoms): 306 to 1,145 s each on 8 vCPUs (AMD EPYC).", "HSE06 band edges of the host in our DFT code, 2 runs (16 atoms): 121 to 133 s each on 16 vCPUs (Intel Xeon).", "HSE06 relaxation of the host's own cell in our DFT code (16 atoms): 236 s on 8 vCPUs (Intel Xeon).", "DD-RSH-CAM single point, with a search for lower states, in our DFT code (64 atoms): 1,191 s on 8 vCPUs (Intel Xeon).", "DD-RSH-CAM relaxation, with a search for lower states, in our DFT code, 3 runs (64 atoms): 741 to 1,489 s each on 8 vCPUs (AMD EPYC, Intel Xeon).", "DD-RSH-CAM band edges of the host in our DFT code, 2 runs (16 atoms): 198 to 214 s each on 16 vCPUs (Intel Xeon).", "DD-RSH-CAM relaxation of the host's own cell in our DFT code (16 atoms): 495 s on 8 vCPUs (Intel Xeon).", "HSE06 single point of a reference in our DFT code, 2 runs (2 atoms): 19 to 37 s each on 8 vCPUs (AMD EPYC).", "r²SCAN+rVV10 single point, with a search for lower states, in our DFT code, 2 runs (64 atoms): 87 to 125 s each on 8 vCPUs (AMD EPYC, Intel Xeon).", "r²SCAN+rVV10 single point of a reference in our DFT code, 2 runs (2 atoms): 6 s each on 8 vCPUs (AMD EPYC, Intel Xeon)."]}